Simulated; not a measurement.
{"material": "CuPd(110) on Mo₂N(100) (anti-anatase structure)", "family": "metal films on conducting carbides and nitrides", "design": {"metal": "CuPd(110)", "substrate": "Mo2N(100)"}, "interface": "CuPd(110) on Mo₂N(100) (anti-anatase structure)", "metal_structure": "caesium chloride", "model": "A clean film on a clean face, at 0 K. It is strained to a common cell with at least six of its atoms to a layer, and never to a smaller one or a multiple of that, even where the two lattices match, so it usually meets the face at many different sites. The work of adhesion is the work to part them, or twice the metal's surface energy if that is less. The contact angle follows from it by the Young–Dupré equation.", "method": "r²SCAN+rVV10 with PAW at 450 eV, in the DFT code. The learned potential PET-MAD searched for the face's reconstruction and the film's placing, and DFT relaxed the lowest that it found, with the ceramic's lower half held and the film's outer layers rigid. There is no dipole correction. Each material's crystal and surface energy, and an insulator's band edges, were calculated once beforehand, and aren't among this design's timed runs.", "check_against_measurements": {"summary": "The work of adhesion was compared with published wetting, mostly read at second hand (Samsonov 1980, Xiao 1996, Nicholas 1998, Frage 2002, and others). Nearly all is of liquid drops, whose works were divided by 0.78, the median ratio of the liquids' measured tensions to the calculated surface energies. Only six pairs on these crystals were scored, too few for a verdict. Changes between Ag, Cu, Co and Ni on TiN were 0.89 J/m² off, against 1.68 for predicting none. The one change of substrate was 2.7 J/m² off, against a single doubtful angle for Co on ZrN, so the least change is supported only for a change of metal. On TiN and TiC, Ag, Cu, Co and Sn came out 0.5 to 1.2 J/m² too high. Pairs that reacted in the laboratory or were disputed were left out, though some are allowed here, such as Co on TiC. The angle was not scored, and the height is unchecked. Those six are all on the rock salt structure. Two that were found later, Cu on Mo₂C and Ag on Ti₂SnC, were missed by 0.1 and 0.2 J/m². The second was calculated to wet fully, so its value is just twice silver's surface energy. The other structures are unchecked, as are films of Sb, Bi and compounds.", "properties": {"work of adhesion": {"bar": "missed, with an error in a change of 1.30 J/m² where at most 0.45 was allowed, on 4 independent changes where 8 were needed", "least_change_taken_as_resolved": "1.5 J/m²"}}}, "warnings": ["The film is perfectly ordered, and none of its elements is let gather at a face. Its contact angle is only formal."], "work_of_adhesion_J_per_m2": 3.34, "work_to_part_J_per_m2": 3.34, "work_to_part_before_sides_relax_J_per_m2": 3.77, "work_to_part_by_PET_MAD_J_per_m2": 2.62, "given_back_as_sides_relax_J_per_m2": {"film": 0.23, "ceramic": 0.2}, "contact_angle_degrees": 44, "metal_surface_energy_J_per_m2": 1.95, "ceramic_surface_energy_mean_of_both_faces_J_per_m2": 2.39, "first_layer_above_highest_ceramic_atom_angstrom": 2.21, "first_layer_to_nearest_ceramic_atom": {"Cu–Mo": {"least_angstrom": 2.5, "mean_angstrom": 2.63, "film_atoms": 8, "film_atoms_near_the_least": 7, "near_means_within_angstrom": 0.35}, "Cu–N": {"least_angstrom": 2.11, "mean_angstrom": 3.0, "film_atoms": 8, "film_atoms_near_the_least": 2, "near_means_within_angstrom": 0.35}, "Pd–Mo": {"least_angstrom": 2.51, "mean_angstrom": 2.67, "film_atoms": 8, "film_atoms_near_the_least": 7, "near_means_within_angstrom": 0.35}, "Pd–N": {"least_angstrom": 2.19, "mean_angstrom": 3.03, "film_atoms": 8, "film_atoms_near_the_least": 2, "near_means_within_angstrom": 0.35}}, "in_the_top_angstrom_of_a_cell_of_the_bare_face": "2 N and 4 Mo", "area_angstrom2": 100.7, "film_principal_strains": [0.0127, -0.0007], "angle_as_laid_between_film_shortest_in_plane_bond_and_face_shortest_repeat_degrees": 34.9, "k_mesh": [6, 1, 1], "crystals": ["Mo₂N is indexed in I41/amd, with a = 4.248 Å, c = 7.903 Å, as DFT relaxed it. It started from the Crystallography Open Database's entry 1541975, which PET-MAD relaxed first.", "CuPd is indexed in Pm-3m, with a = 2.966 Å, as DFT relaxed it. It started from the Crystallography Open Database's entry 9008813, which PET-MAD relaxed first."], "structure_relaxed_by_PET_MAD": {"cell_angstrom": [[4.248, 0.0, 0.0], [0.0, 23.71, 0.0], [0.0, 0.0, 26.186]], "elements": ["Mo", "Mo", "Mo", "Mo", "Mo", "Mo", "Mo", "Mo", "Mo", "Mo", "Mo", "Mo", "N", "N", "N", "N", "N", "N", "Mo", "Mo", "Mo", "Mo", "Mo", "Mo", "Mo", "Mo", "Mo", "Mo", "Mo", "Mo", "N", "N", "N", "N", "N", "N", "Mo", "Mo", "Mo", "Mo", "Mo", "Mo", "Mo", "Mo", "Mo", "Mo", "Mo", "Mo", "N", "N", "N", "N", "N", "N", "Mo", "Mo", "Mo", "Mo", "Mo", "Mo", "Mo", "Mo", "Mo", "Mo", "Mo", "Mo", "N", "N", "N", "N", "N", "N", "Pd", "Pd", "Pd", "Pd", "Pd", "Pd", "Pd", "Pd", "Cu", "Cu", "Cu", "Cu", "Cu", "Cu", "Cu", "Cu", "Pd", "Pd", "Pd", "Pd", "Pd", "Pd", "Pd", "Pd", "Cu", "Cu", "Cu", "Cu", "Cu", "Cu", "Cu", "Cu", "Pd", "Pd", "Pd", "Pd", "Pd", "Pd", "Pd", "Pd", "Cu", "Cu", "Cu", "Cu", "Cu", "Cu", "Cu", "Cu", "Pd", "Pd", "Pd", "Pd", "Pd", "Pd", "Pd", "Pd", "Cu", "Cu", "Cu", "Cu", "Cu", "Cu", "Cu", "Cu"], "positions_angstrom": [[2.125, 7.918, 5.732], [2.125, 15.821, 5.732], [2.125, 0.014, 5.732], [2.125, 4.14, 5.71], [2.125, 12.043, 5.71], [2.125, 19.947, 5.71], [0.0, 1.969, 5.732], [0.0, 9.873, 5.732], [0.0, 17.776, 5.732], [0.001, 5.746, 5.711], [0.001, 13.65, 5.711], [0.001, 21.553, 5.711], [2.124, 2.104, 5.5], [2.124, 10.008, 5.5], [2.124, 17.911, 5.5], [0.001, 23.587, 5.5], [0.001, 7.781, 5.5], [0.001, 15.684, 5.5], [0.0, 3.841, 7.729], [0.0, 11.745, 7.729], [0.0, 19.648, 7.729], [0.0, 0.11, 7.729], [0.0, 8.014, 7.729], [0.0, 15.917, 7.729], [2.124, 6.038, 7.729], [2.124, 13.941, 7.729], [2.124, 21.845, 7.729], [2.124, 1.866, 7.729], [2.124, 9.769, 7.729], [2.124, 17.672, 7.729], [0.0, 5.928, 7.729], [0.0, 13.831, 7.729], [0.0, 21.734, 7.729], [2.124, 3.952, 7.729], [2.124, 11.855, 7.729], [2.124, 19.758, 7.729], [2.124, 7.717, 9.905], [2.123, 15.623, 9.88], [2.125, 23.532, 9.894], [2.124, 4.046, 9.914], [2.124, 11.948, 9.926], [2.126, 19.837, 9.906], [0.002, 2.17, 9.897], [0.003, 10.091, 9.916], [0.003, 17.965, 9.894], [0.0, 5.851, 9.957], [-0.001, 13.734, 9.926], [0.002, 21.649, 9.949], [2.124, 1.927, 9.91], [2.126, 9.827, 9.874], [2.126, 17.726, 9.82], [-0.002, 0.062, 9.838], [-0.003, 7.977, 9.881], [-0.005, 15.853, 9.92], [-0.003, 3.925, 11.907], [-0.003, 11.904, 11.947], [0.002, 19.603, 11.936], [0.004, -0.006, 11.905], [0.005, 8.118, 11.974], [0.003, 16.163, 12.056], [2.12, 5.891, 11.972], [2.119, 13.887, 11.913], [2.123, 21.85, 11.93], [2.128, 1.682, 12.081], [2.125, 9.72, 11.987], [2.119, 17.793, 11.893], [-0.006, 6.025, 12.051], [-0.006, 14.024, 11.95], [-0.003, 21.671, 12.098], [2.117, 3.786, 11.936], [2.118, 11.798, 12.039], [2.128, 19.806, 12.097], [6.379, 23.307, 14.129], [6.383, 26.104, 14.559], [6.383, 28.874, 14.543], [6.379, 31.778, 14.056], [6.382, 34.868, 14.357], [6.384, 37.732, 14.517], [6.382, 40.467, 14.253], [6.38, 43.595, 14.277], [4.258, 24.809, 14.182], [4.259, 27.468, 14.488], [4.257, 30.292, 14.261], [4.255, 33.415, 14.056], [4.258, 36.325, 14.498], [4.258, 39.118, 14.507], [4.256, 41.926, 14.16], [4.254, 45.308, 14.246], [4.268, 23.002, 16.378], [4.267, 25.928, 16.528], [4.268, 28.975, 16.514], [4.27, 31.886, 16.34], [4.27, 34.741, 16.456], [4.272, 37.76, 16.586], [4.271, 40.771, 16.481], [4.267, 43.711, 16.342], [6.391, 24.424, 16.497], [6.389, 27.458, 16.627], [6.393, 30.49, 16.46], [6.394, 33.293, 16.392], [6.395, 36.239, 16.54], [6.395, 39.291, 16.542], [6.393, 42.207, 16.422], [6.391, 45.24, 16.313], [6.401, 22.975, 18.589], [6.401, 25.939, 18.589], [6.401, 28.902, 18.589], [6.401, 31.866, 18.589], [6.401, 34.83, 18.589], [6.401, 37.794, 18.589], [6.401, 40.758, 18.589], [6.401, 43.721, 18.589], [4.277, 24.457, 18.589], [4.277, 27.42, 18.589], [4.277, 30.384, 18.589], [4.277, 33.348, 18.589], [4.277, 36.312, 18.589], [4.277, 39.276, 18.589], [4.277, 42.239, 18.589], [4.277, 45.203, 18.589], [4.277, 22.975, 20.686], [4.277, 25.939, 20.686], [4.277, 28.902, 20.686], [4.277, 31.866, 20.686], [4.277, 34.83, 20.686], [4.277, 37.794, 20.686], [4.277, 40.758, 20.686], [4.277, 43.721, 20.686], [6.401, 24.457, 20.686], [6.401, 27.42, 20.686], [6.401, 30.384, 20.686], [6.401, 33.348, 20.686], [6.401, 36.312, 20.686], [6.401, 39.276, 20.686], [6.401, 42.239, 20.686], [6.401, 45.203, 20.686]]}, "structure_relaxed_by_DFT": {"cell_angstrom": [[4.248, 0.0, 0.0], [0.0, 23.71, 0.0], [0.0, 0.0, 26.186]], "elements": ["Mo", "Mo", "Mo", "Mo", "Mo", "Mo", "Mo", "Mo", "Mo", "Mo", "Mo", "Mo", "N", "N", "N", "N", "N", "N", "Mo", "Mo", "Mo", "Mo", "Mo", "Mo", "Mo", "Mo", "Mo", "Mo", "Mo", "Mo", "N", "N", "N", "N", "N", "N", "Mo", "Mo", "Mo", "Mo", "Mo", "Mo", "Mo", "Mo", "Mo", "Mo", "Mo", "Mo", "N", "N", "N", "N", "N", "N", "Mo", "Mo", "Mo", "Mo", "Mo", "Mo", "Mo", "Mo", "Mo", "Mo", "Mo", "Mo", "N", "N", "N", "N", "N", "N", "Pd", "Pd", "Pd", "Pd", "Pd", "Pd", "Pd", "Pd", "Cu", "Cu", "Cu", "Cu", "Cu", "Cu", "Cu", "Cu", "Pd", "Pd", "Pd", "Pd", "Pd", "Pd", "Pd", "Pd", "Cu", "Cu", "Cu", "Cu", "Cu", "Cu", "Cu", "Cu", "Pd", "Pd", "Pd", "Pd", "Pd", "Pd", "Pd", "Pd", "Cu", "Cu", "Cu", "Cu", "Cu", "Cu", "Cu", "Cu", "Pd", "Pd", "Pd", "Pd", "Pd", "Pd", "Pd", "Pd", "Cu", "Cu", "Cu", "Cu", "Cu", "Cu", "Cu", "Cu"], "positions_angstrom": [[2.125, 7.918, 5.732], [2.125, 15.821, 5.732], [2.125, 0.014, 5.732], [2.125, 4.14, 5.71], [2.125, 12.043, 5.71], [2.125, 19.947, 5.71], [0.0, 1.969, 5.732], [0.0, 9.873, 5.732], [0.0, 17.776, 5.732], [0.001, 5.746, 5.711], [0.001, 13.65, 5.711], [0.001, 21.553, 5.711], [2.124, 2.104, 5.5], [2.124, 10.008, 5.5], [2.124, 17.911, 5.5], [0.001, 23.587, 5.5], [0.001, 7.781, 5.5], [0.001, 15.684, 5.5], [0.0, 3.841, 7.729], [0.0, 11.745, 7.729], [0.0, 19.648, 7.729], [0.0, 0.11, 7.729], [0.0, 8.014, 7.729], [0.0, 15.917, 7.729], [2.124, 6.038, 7.729], [2.124, 13.941, 7.729], [2.124, 21.845, 7.729], [2.124, 1.866, 7.729], [2.124, 9.769, 7.729], [2.124, 17.672, 7.729], [0.0, 5.928, 7.729], [0.0, 13.831, 7.729], [0.0, 21.734, 7.729], [2.124, 3.952, 7.729], [2.124, 11.855, 7.729], [2.124, 19.758, 7.729], [2.125, 7.729, 9.891], [2.125, 15.634, 9.872], [2.124, 23.532, 9.887], [2.124, 4.03, 9.907], [2.125, 11.949, 9.907], [2.125, 19.834, 9.868], [-0.0, 2.137, 9.873], [0.001, 10.054, 9.9], [0.001, 17.941, 9.883], [0.001, 5.834, 9.928], [0.001, 13.721, 9.91], [0.002, 21.642, 9.912], [2.124, 1.934, 9.917], [2.125, 9.858, 9.897], [2.125, 17.753, 9.862], [0.0, 0.023, 9.87], [0.002, 7.933, 9.899], [0.001, 15.826, 9.903], [-0.002, 3.915, 11.904], [0.0, 11.874, 11.962], [0.002, 19.67, 11.937], [-0.0, 0.023, 11.932], [0.002, 8.073, 11.979], [-0.0, 16.109, 12.034], [2.125, 5.918, 11.95], [2.125, 13.873, 11.893], [2.124, 21.778, 11.909], [2.121, 1.707, 12.052], [2.125, 9.728, 11.983], [2.123, 17.738, 11.945], [0.002, 6.005, 12.025], [0.001, 13.991, 11.938], [0.002, 21.714, 12.069], [2.123, 3.809, 11.946], [2.124, 11.788, 12.052], [2.127, 19.749, 12.052], [6.383, 23.322, 14.05], [6.389, 26.095, 14.504], [6.387, 28.889, 14.499], [6.383, 31.779, 14.031], [6.384, 34.897, 14.295], [6.386, 37.742, 14.475], [6.386, 40.457, 14.251], [6.384, 43.571, 14.236], [4.263, 24.814, 14.189], [4.264, 27.48, 14.458], [4.261, 30.278, 14.244], [4.259, 33.439, 14.002], [4.261, 36.349, 14.461], [4.263, 39.113, 14.46], [4.26, 41.902, 14.066], [4.258, 45.3, 14.175], [4.267, 22.996, 16.29], [4.268, 25.928, 16.459], [4.267, 28.971, 16.457], [4.266, 31.898, 16.261], [4.266, 34.742, 16.369], [4.267, 37.762, 16.515], [4.267, 40.791, 16.384], [4.266, 43.713, 16.259], [6.392, 24.412, 16.423], [6.391, 27.458, 16.55], [6.39, 30.493, 16.4], [6.39, 33.299, 16.321], [6.39, 36.239, 16.47], [6.391, 39.29, 16.493], [6.39, 42.216, 16.369], [6.391, 45.244, 16.237], [6.396, 22.977, 18.498], [6.396, 25.94, 18.498], [6.396, 28.904, 18.498], [6.396, 31.868, 18.498], [6.396, 34.832, 18.498], [6.396, 37.796, 18.498], [6.396, 40.759, 18.498], [6.396, 43.723, 18.498], [4.272, 24.458, 18.498], [4.272, 27.422, 18.498], [4.272, 30.386, 18.498], [4.272, 33.35, 18.498], [4.272, 36.314, 18.498], [4.272, 39.277, 18.498], [4.272, 42.241, 18.498], [4.272, 45.205, 18.498], [4.272, 22.977, 20.595], [4.272, 25.94, 20.595], [4.272, 28.904, 20.595], [4.272, 31.868, 20.595], [4.272, 34.832, 20.595], [4.272, 37.796, 20.595], [4.272, 40.759, 20.595], [4.272, 43.723, 20.595], [6.396, 24.458, 20.595], [6.396, 27.422, 20.595], [6.396, 30.386, 20.595], [6.396, 33.35, 20.595], [6.396, 36.314, 20.595], [6.396, 39.277, 20.595], [6.396, 42.241, 20.595], [6.396, 45.205, 20.595]]}, "run_times": ["search of a film's placings with PET-MAD (136 atoms): 102 s on 16 vCPUs (AMD EPYC).", "r²SCAN+rVV10 relaxation of a slab, 5 runs (64 to 136 atoms): 71 to 593 s each on 16 vCPUs (AMD EPYC, Intel Xeon)."]}